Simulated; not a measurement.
{"material": "ZrSSe (Se–Zr–S from the bottom) on PtSe₂, parallel", "series": ["One layer on PtSe₂, parallel, on a common lattice: the upper layer changes", "ZrSSe (Se–Zr–S from the bottom) on one layer, parallel, on a common lattice: the lower layer changes"], "method": "Plane-wave PAW DFT in VASP, with static nuclei and a dipole correction, for a free-standing stack. It's relaxed in r²SCAN+rVV10 at 400 eV and 12×12 k-points, and again in each of rev-vdW-DF2, optB86b-vdW and LDA, on that method's own lattice. The layers are strained to one lattice, at which their tensions cancel, so there is no moiré. HSE06-D3(BJ) gives single points on the r²SCAN+rVV10 structures, at 350 eV and 9×9 k-points. Levels are generalised Kohn–Sham ones, on the mesh and the lines of symmetry, or for HSE06 on its mesh and at the main method's edges and valleys. Spin–orbit coupling is left out unless it's named, and starts with spin were tried in r²SCAN+rVV10. Each layer's type of structure is assumed, and it may never have been made in that form. The whole upper layer is shifted along the cell's long diagonal, and at each shift only its mean place in the plane is held. Each stacking keeps its symmetry, which in the hollows is threefold. Barriers and stresses are read from a Fourier series through those energies and slopes. Real bilayers switch by moving their walls, so the barrier gives no coercive field. The FFT grids are set by hand, so that compared runs share them, and VASP warns wherever one is under its accurate size.", "definitions": "In the eclipsed stacking the facing anions lie over each other, and the hollow ones are a third and two thirds of the cell's long diagonal from it. A stacking's letters are its planes' sites from the bottom, with capitals for the anions and a space between layers. Two layers are parallel if the sites run the same way from the first plane of each to its second. The binding energy is against the layers alone on the same lattice, per area of one interface, and a spacing is between the facing planes of atoms. The potential's step is the electrostatic potential in the vacuum above less that below, and so is positive where the dipole points up. An electron's vacuum level is that much higher below than above. The polarisation is the dipole per area, which is ε₀ times the step. The moved electrons are those that cross the middle of a gap as the layers are put together.", "known_errors": ["Against measurements, r²SCAN+rVV10's mean absolute error, as a share of their mean, is 16% for the steps of BN's and four dichalcogenides' parallel stacks of 2 to 6 layers (chiefly Wang et al., arXiv:2108.07659, and Cao et al., arXiv:2407.20303; 14 values, mostly too low; 18% in changes between like cases, with 13 of 16 the right way; mark met); 2.8% for a BN bilayer's steps up to 1.7 GPa (arXiv:2609.30491; 5 values, mostly too high; 13% in changes between like cases, with 10 of 10 the right way; mark met); 6% for the splittings at K between the layers of WSe₂ (2 values; 36% in changes between like cases, with 1 of 1 the right way; mark met); 7% for bilayers' shear modes (10 values, mostly too low; 29% in changes between like cases, with 4 of 4 the right way; mark met); 6% for their breathing modes (7 values, mostly too low; 48% in changes between like cases, with 5 of 5 the right way; mark met); 51% for a shear wall's width in WS₂ (Weston et al., arXiv:1911.12664, who don't define it; 1 value, too high; mark missed); 0.3% for hexagonal layers' lattice constants, against their bulk crystals' (11 values, mostly too high; 2.2% in changes between like cases, with 53 of 53 the right way; mark met); 1.6% for the distances between layers' middles, against their bulk crystals' (13 values, mostly too high; 3.4% in changes between like cases, with 67 of 67 the right way; mark met). The marks are our own, and were set beforehand.", "Barriers and binding energies weren't checked against measurements. In an early sample of these bilayers, the bridge's energy differs from the RPA's by 6% (40 cases, and 30% at worst) in r²SCAN+rVV10, and by 77% (40 cases, mostly above, and 124% at worst) in HSE06-D3(BJ). Neither the RPA nor HSE06-D3(BJ) has its own spacings, on which that energy depends steeply.", "The LDA has no long-range dispersion. Its binding energies in an early sample of bilayers differ from r²SCAN+rVV10's by 34% (144 cases, mostly below, and 50% at worst).", "In an early sample, Quantum ESPRESSO differs from VASP by 7% (47 cases, mostly below, and at worst −9.9 against +1.9 mV) in the step, and 11% (56 cases, mostly below, and 18% at worst) in the bridge's energy. Each such percentage is the sum of the differences' sizes over the sum of the values'. A later case can differ by more than the sample's worst.", "A Janus layer's own step differs between the codes through Quantum ESPRESSO's potentials, which were made for PBE. In one MoSSe layer its step is 11% under VASP's with PseudoDojo's and 5% over with SG15's, while harder potentials move VASP's by under 2%.", "Band edges and gaps weren't checked against measurements. These methods' gaps, HSE06's included, are usually under a free layer's quasiparticle gap."], "doubts": ["Some of these results are doubtful; see the notes after them."], "layers_from_the_bottom": [{"layer": "PtSe₂", "structure": "octahedral (T)", "r²SCAN+rVV10": {"own_lattice_constant_A": 3.687, "strain_percent": 0.59, "size_of_its_own_step_V": 0.0}}, {"layer": "ZrSSe (Se–Zr–S from the bottom)", "structure": "octahedral (T)", "r²SCAN+rVV10": {"own_lattice_constant_A": 3.733, "strain_percent": -0.65, "size_of_its_own_step_V": 0.059}}], "symmetry": "The two hollow stackings aren't related by symmetry, so they can differ in energy, and their dipoles needn't be opposite.", "lattice_constant_A": {"r²SCAN+rVV10": 3.709, "rev-vdW-DF2": 3.713, "optB86b-vdW": 3.709, "LDA": 3.668}, "binding_energy_in_the_lower_hollow_meV_per_A2": {"r²SCAN+rVV10": 19.05, "LDA": 16.66}, "stackings": {"first hollow": {"sites": "AbC AbC", "spacing_A": {"r²SCAN+rVV10": 3.007, "rev-vdW-DF2": 2.858, "optB86b-vdW": 2.866, "LDA": 2.664}, "potential's_step_mV": {"r²SCAN+rVV10": 36.9, "rev-vdW-DF2": 12.3, "optB86b-vdW": -3.1, "LDA": 31.0, "HSE06-D3(BJ)": 62.8}, "upward_force_left_on_the_upper_layer_eV_per_A_per_cell": {"HSE06-D3(BJ)": -0.153}, "electrons_moved_up_1e12_per_cm2": {"r²SCAN+rVV10": [-0.46]}, "shear_mode_of_rigid_layers_per_cm": {"r²SCAN+rVV10": 18.9, "optB86b-vdW": 21.3, "LDA": 25.9}, "breathing_mode_of_rigid_layers_per_cm": {"r²SCAN+rVV10": 29.3, "rev-vdW-DF2": 31.5, "optB86b-vdW": 31.2, "LDA": 36.8}, "gap_eV": {"r²SCAN+rVV10": 0.623, "LDA": 0.105, "HSE06": 0.985}, "valence_and_conduction_edges_against_the_vacuum_above_eV": {"r²SCAN+rVV10": [-5.817, -5.194], "LDA": [-5.532, -5.428], "HSE06": [-6.004, -5.019]}, "their_places": {"r²SCAN+rVV10": ["0.24 of the way from Γ to K, with 79% and 21% on the layers from the bottom", "M, with 1% and 99% on the layers from the bottom"], "rev-vdW-DF2 with spin–orbit coupling": ["0.24 of the way from Γ to K, with 80% and 20% on the layers from the bottom", "M, with 1% and 99% on the layers from the bottom"], "HSE06": ["0.24 of the way from Γ to K, with 79% and 21% on the layers from the bottom", "M, with 1% and 99% on the layers from the bottom"]}}, "second hollow": {"sites": "AbC BcA", "energy_over_the_first_hollow_meV_per_cell": {"r²SCAN+rVV10": 21.53, "LDA": 55.01, "HSE06-D3(BJ)": 48.59}, "spacing_A": {"r²SCAN+rVV10": 3.19, "rev-vdW-DF2": 3.097, "optB86b-vdW": 3.1, "LDA": 2.971}, "potential's_step_mV": {"r²SCAN+rVV10": 42.1, "rev-vdW-DF2": 12.4, "optB86b-vdW": 1.6, "LDA": 12.7, "HSE06-D3(BJ)": 54.3}, "upward_force_left_on_the_upper_layer_eV_per_A_per_cell": {"HSE06-D3(BJ)": -0.136}, "electrons_moved_up_1e12_per_cm2": {"r²SCAN+rVV10": [0.16]}, "shear_mode_of_rigid_layers_per_cm": {"r²SCAN+rVV10": 12.6, "optB86b-vdW": 12.3, "LDA": 11.9}, "breathing_mode_of_rigid_layers_per_cm": {"r²SCAN+rVV10": 29.7, "rev-vdW-DF2": 30.4, "optB86b-vdW": 30.3, "LDA": 32.3}, "gap_eV": {"r²SCAN+rVV10": 0.717, "rev-vdW-DF2": 0.433, "optB86b-vdW": 0.434, "LDA": 0.316, "HSE06": 1.087}, "valence_and_conduction_edges_against_the_vacuum_above_eV": {"r²SCAN+rVV10": [-5.892, -5.175], "rev-vdW-DF2": [-5.775, -5.342], "optB86b-vdW": [-5.743, -5.308], "LDA": [-5.705, -5.389], "HSE06": [-6.087, -4.999]}, "their_places": {"r²SCAN+rVV10": ["0.21 of the way from Γ to K, with 84% and 16% on the layers from the bottom", "M, with 1% and 99% on the layers from the bottom"], "rev-vdW-DF2 with spin–orbit coupling": ["0.21 of the way from Γ to K, with 88% and 12% on the layers from the bottom", "M, with 1% and 99% on the layers from the bottom"], "HSE06": ["Γ, with 98% and 2% on the layers from the bottom", "M, with 0% and 100% on the layers from the bottom"]}}, "bridge": {"sites": "midway between the hollows", "energy_over_the_first_hollow_meV_per_cell": {"r²SCAN+rVV10": 28.74, "LDA": 53.65, "HSE06-D3(BJ)": 56.01}, "spacing_A": {"r²SCAN+rVV10": 3.216, "LDA": 2.955}, "potential's_step_mV": {"r²SCAN+rVV10": 14.0, "LDA": -28.9, "HSE06-D3(BJ)": 33.6}, "upward_force_left_on_the_upper_layer_eV_per_A_per_cell": {"HSE06-D3(BJ)": -0.135}}, "eclipsed": {"sites": "AbC CaB", "energy_over_the_first_hollow_meV_per_cell": {"r²SCAN+rVV10": 92.99, "LDA": 118.54, "HSE06-D3(BJ)": 170.23}, "spacing_A": {"r²SCAN+rVV10": 3.741, "rev-vdW-DF2": 3.638, "optB86b-vdW": 3.638, "LDA": 3.54}, "potential's_step_mV": {"r²SCAN+rVV10": -53.2, "rev-vdW-DF2": -96.3, "optB86b-vdW": -105.2, "LDA": -124.1, "HSE06-D3(BJ)": -33.7}, "upward_force_left_on_the_upper_layer_eV_per_A_per_cell": {"HSE06-D3(BJ)": -0.112}}}, "sliding_between_the_hollows": {"change_in_the_step_from_the_first_to_the_second_mV": {"r²SCAN+rVV10": 5.1, "rev-vdW-DF2": 0.1, "optB86b-vdW": 4.6, "LDA": -18.3, "HSE06-D3(BJ)": -8.6}, "half_the_change_in_polarisation_pC_per_m": {"r²SCAN+rVV10": 0.023, "rev-vdW-DF2": 0.0, "optB86b-vdW": 0.021, "LDA": 0.081, "HSE06-D3(BJ)": 0.038}, "methods_agree_on_that_change's_sign": "no", "methods_agree_on_the_lower_hollow": "yes", "barrier_from_the_lower_hollow_meV_per_cell": {"r²SCAN+rVV10": 29.69, "LDA": 58.8}, "barrier_from_the_lower_hollow_meV_per_A2": {"r²SCAN+rVV10": 2.492, "LDA": 5.046}, "barrier_from_the_higher_hollow_meV_per_cell": {"r²SCAN+rVV10": 8.16, "LDA": 3.79}, "largest_shear_stress_out_of_the_lower_hollow_MPa": {"r²SCAN+rVV10": 532.0, "LDA": 1010.0}}, "r²SCAN+rVV10_along_the_long_diagonal": {"shift_from_the_eclipsed_stacking_A": [0.0, 1.071, 2.141, 2.677, 3.212, 3.747, 4.283, 5.353], "energy_meV_per_cell": [92.99, 61.98, 0.0, 14.92, 28.74, 27.31, 21.53, 63.77], "spacing_A": [3.741, 3.464, 3.007, 3.104, 3.216, 3.223, 3.19, 3.49], "potential's_step_mV": [-53.2, -35.2, 36.9, 19.4, 14.0, 28.8, 42.1, -25.5]}, "r²SCAN+rVV10_structure_in_the_first_hollow": {"cell_A": [[3.2119, -1.8544, 0.0], [3.2119, 1.8544, 0.0], [0.0, 0.0, 23.0]], "fractional_positions": {"Se": "0.0000 0.0000 0.3116; 0.6667 0.6667 0.4259; 0.0000 0.0000 0.5566", "Pt": "0.3333 0.3333 0.3689", "Zr": "0.3333 0.3333 0.6275", "S": "0.6667 0.6667 0.6884"}}, "notes_on_the_results": {"doubts": ["In LDA the gap in the first hollow is under 0.15 eV, or closed (bands that overlap can show as a negative gap, or as a small positive one). So small a gap is rough, since the k-mesh and the smearing can move it by a few hundredths of an eV or more."]}, "run_times": ["r²SCAN+rVV10 relaxation in VASP, 15 runs (3 to 6 atoms): 47 to 392 s each on 8 vCPUs (AMD EPYC, Intel Xeon).", "r²SCAN+rVV10 relaxation in VASP, 6 runs (6 atoms): 335 to 660 s each on 16 vCPUs (AMD EPYC).", "r²SCAN+rVV10 single point and bands in VASP, 2 runs (6 atoms): 99 to 122 s each on 16 vCPUs (AMD EPYC).", "r²SCAN+rVV10 single points in VASP, 2 runs (6 atoms): 423 to 567 s each on 8 vCPUs (AMD EPYC).", "rev-vdW-DF2 relaxation in VASP, 18 runs (3 to 6 atoms): 19 to 648 s each on 8 vCPUs (AMD EPYC, Intel Xeon).", "rev-vdW-DF2 single point and bands in VASP, 2 runs (6 atoms): 111 to 112 s each on 8 vCPUs (AMD EPYC).", "rev-vdW-DF2 single point and bands with spin–orbit coupling in VASP, 2 runs (6 atoms): 293 to 486 s each on 16 vCPUs (AMD EPYC).", "rev-vdW-DF2 single points in VASP, 2 runs (6 atoms): 250 to 307 s each on 8 vCPUs (AMD EPYC).", "optB86b-vdW relaxation in VASP, 18 runs (3 to 6 atoms): 28 to 724 s each on 8 vCPUs (AMD EPYC, Intel Xeon).", "optB86b-vdW single point and bands in VASP, 2 runs (6 atoms): 166 s each on 8 vCPUs (AMD EPYC).", "optB86b-vdW single points in VASP, 2 runs (6 atoms): 277 to 294 s each on 8 vCPUs (AMD EPYC).", "LDA relaxation in VASP, 18 runs (3 to 6 atoms): 21 to 661 s each on 8 vCPUs (AMD EPYC, Intel Xeon).", "LDA single point and bands in VASP, 2 runs (6 atoms): 96 to 164 s each on 8 vCPUs (AMD EPYC).", "LDA single points in VASP, 2 runs (6 atoms): 251 to 298 s each on 8 vCPUs (AMD EPYC).", "HSE06-D3(BJ) single point in VASP, 4 runs (6 atoms): 933 to 1,719 s each on 32 vCPUs (AMD EPYC).", "r²SCAN+rVV10 single points with spin in VASP, 2 runs (6 atoms): 537 to 598 s each on 8 vCPUs (AMD EPYC, Intel Xeon).", "r²SCAN+rVV10 single points of the layers, together and alone, in VASP, 2 runs (6 atoms): 148 to 210 s each on 8 vCPUs (AMD EPYC, Intel Xeon)."]}